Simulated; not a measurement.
{"step": "Si–Si + a free H atom → Si• + H–Si, or a bridge of H", "site": "a vacancy of O", "place": "5.1 Å into the amorphous SiO₂ from interface 1, β-Ga₂O₃(-201) under amorphous SiO₂", "stack": "amorphous SiO₂ on β-Ga₂O₃(-201)", "series": ["the reactions of one O vacancy (at O195, a vacancy of O) in a stack of amorphous SiO₂ on β-Ga₂O₃(-201), by the reagent", "the step Si–Si + a free H atom → Si• + H–Si, or a bridge of H, at the O vacancy of amorphous SiO₂ in a stack of amorphous SiO₂ on β-Ga₂O₃(-201), by its depth at interface 1, β-Ga₂O₃(-201) under amorphous SiO₂"], "model": "The clean cell has 249 atoms and is 10.6 × 10.6 Å in the plane. It repeats 14 Å of β-Ga₂O₃ and 13 Å of amorphous SiO₂, with no vacuum. The periodic stack has 14 Å of β-Ga₂O₃(-201), at its own lattice, and 13 Å of amorphous SiO₂, with two abrupt interfaces and no hydrogen. The glass was melted and quenched between the crystal's faces, with springs to keep the crystal whole, on the learned potential NEP89, and then annealed on the learned potential PET-MAD, while a restraint kept the layers from polarising along the normal. This one was chosen from 8 that r²SCAN relaxed, by their energies, gaps, built-in fields and odd coordinations. r²SCAN aged it by keeping whichever of 210 local disturbances lowered it, and relaxed its atoms and its period. In r²SCAN its highest filled orbital is a tail state, mostly on one O atom. It is one model of many possible local structures. In HSE06 the clean stack has filled states on O up to 0.4 eV over the crystal's valence edge, which can take a hole from a defect.", "method": "Plane-wave PAW DFT in our DFT code, with waves that fade out about a cutoff of 510 eV and end at 561, the one k-point (¼, ¼, ¼) and 0.01 eV of Gaussian smearing. A model of springs sketched routes for this step, with its possible partners and the sides from which they meet. A learned potential followed those, and proposed 4 routes. The meta-GGA r²SCAN took a single point at each one's top, and relaxed the ends of the lowest 3, with all atoms free in a fixed lattice. It ran a climbing-image nudged elastic band of five inner images on 3 of them, and the one with about the lowest top is given, with a preference for the named bonds and for low ends. The screened hybrid HSE06 then relaxed that route's ends and band again. The values in the double range-separated hybrid HISS and the long-range corrected hybrid LC-ωPBE are single points on HSE06's structures. The values in r²SCAN+rVV10 and the GGA RPBE are single points on r²SCAN's structures. The periodic images of each stage's fitted dipole are removed by this study's own model of layered dielectrics. Every functional's start, top and end were solved with a search for lower electronic states. This is one step at one site of one model, and another mechanism can be lower. The energies have no vibrations, tunnelling or temperature.", "known_errors": "Against 10 measured activation energies of H₂'s reaction with dangling bonds and of the H's loss, with zero-point terms, HSE06 was 0.35 eV off on average (16% of their size). That missed our marks, but beat predicting no change between like cases. The others' mean misses were: HISS 0.36 eV (17%), r²SCAN 0.39 eV (18%). At the Si and Ge of a channel, its barriers counted from H₂ in the gas were on average 0.33 eV too low (21%), and its energies to free an H atom 0.48 eV too high (18%). Some of the measured barriers count from H₂ dissolved in the oxide, which could move that first error by 0.1 eV (6%) either way. Those are all in Si, SiGe, SiC or SiO₂, and no other material's, passivant's or step's energy was checked. In 162 cases drawn at random, a wider search from another seed found a top over 0.1 eV lower in r²SCAN for 11, by up to 1.05 eV (65% of its barrier). In 124 cases, VASP's r²SCAN barrier on the same structures differed by 0.01 eV on average (0.9%). A site alone was relaxed once from the clean stack's structure, with no search for lower forms. ", "notes": ["In r²SCAN the start lies under 0.03 eV below the top, and so is hardly a minimum."], "conventions": "The reaction energy is the end's less the start's. Each is this route's own local minimum, with the reactants or the products side by side, and their lowest form can lie well under it. Atoms keep their numbers in the clean stack, but for added ones and the site's own H, which follow those, and z runs across the layers. Each near atom is given in one periodic image, so a bond may cross the cell's edge. An IAO charge is an atom's charge in our DFT code's intrinsic atomic orbitals.", "bonds_in_HSE06": {"broken": ["Si155–Si162"], "formed": ["Si162–H250"]}, "barrier_eV": {"HSE06": 0.03, "HISS": 0.06, "LC-ωPBE": 0.06, "r²SCAN": 0.02, "r²SCAN+rVV10": 0.02, "RPBE": 0.0}, "reverse_barrier_eV": {"HSE06": 1.31, "HISS": 1.4, "LC-ωPBE": 1.35, "r²SCAN": 1.3, "r²SCAN+rVV10": 1.28, "RPBE": 1.19}, "reaction_energy_eV": {"HSE06": -1.27, "HISS": -1.33, "LC-ωPBE": -1.29, "r²SCAN": -1.28, "r²SCAN+rVV10": -1.26, "RPBE": -1.19}, "eV over the neutral site alone and a free H atom": {"start": {"HSE06": 0.19, "HISS": 0.17, "LC-ωPBE": 0.19, "r²SCAN": 0.02, "r²SCAN+rVV10": -0.06, "RPBE": 0.34}, "top": {"HSE06": 0.22, "HISS": 0.23, "LC-ωPBE": 0.26, "r²SCAN": 0.04, "r²SCAN+rVV10": -0.04, "RPBE": 0.34}, "end": {"HSE06": -1.08, "HISS": -1.16, "LC-ωPBE": -1.09, "r²SCAN": -1.26, "r²SCAN+rVV10": -1.32, "RPBE": -0.85}}, "agreement_of_the_functionals": {"spread_of_the_barrier": "0.06 eV, where HSE06's barrier is 0.03 eV", "all_give_the_reaction_energy_one_sign": true}, "paths": {"HSE06": {"distance_along_it_angstrom": [0.0, 0.8, 1.39, 1.88, 2.48, 3.0, 3.58], "uncorrected_energy_eV": [0.0, 0.03, -0.14, -0.71, -1.11, -1.24, -1.27], "lengths_angstrom": {"Si155–Si162": [2.43, 2.43, 2.46, 2.62, 2.98, 3.19, 3.31], "Si162–H250": [3.4, 2.61, 1.99, 1.56, 1.47, 1.46, 1.46]}}, "r²SCAN": {"distance_along_it_angstrom": [0.0, 0.59, 0.98, 1.79, 2.36, 3.03, 3.58], "uncorrected_energy_eV": [0.0, 0.01, -0.02, -0.64, -1.07, -1.25, -1.29], "lengths_angstrom": {"Si155–Si162": [2.43, 2.43, 2.44, 2.58, 2.92, 3.2, 3.31], "Si162–H250": [3.39, 2.82, 2.44, 1.6, 1.48, 1.46, 1.46]}}}, "hydrogen's_vibrations_in_r²SCAN": {"moving_atoms_with_all_others_held": ["H250"], "harmonic_modes_per_cm": {"start": [163, 295, 519], "top": ["275i", 156, 608], "end": [838, 857, 2275]}, "zero_point_energy_to_add_eV": {"barrier": {"H": -0.013, "D": -0.009}, "reverse_barrier": {"H": -0.199, "D": -0.141}, "reaction_energy": {"H": 0.186, "D": 0.131}}}, "rates": {"about": "Estimates as (kT/h) exp(−barrier/kT), with any zero-point term above, and with no entropy or tunnelling. They are for atoms that already lie as at that end, so the supply of a reactant isn't in them. A barrier under 0.15 eV has none, nor has a path with no top between its ends, or an end that is held or that lies over a dip. The isotope ratio is from the harmonic partition functions of the modes above. An error of 0.1 eV is a factor of 18 at 125 °C, and of 6 at 400 °C.", "reverse at 125 °C": {"log10_per_second": {"HSE06": -1.1, "HISS": -2.3, "LC-ωPBE": -1.7, "r²SCAN": -1.0, "r²SCAN+rVV10": -0.8, "RPBE": 0.4}, "spread_in_decades": 2.7, "rate_over_that_with_D_for_every_moving_H": 4.3}, "reverse at 400 °C": {"log10_per_second": {"HSE06": 4.8, "HISS": 4.2, "LC-ωPBE": 4.5, "r²SCAN": 4.9, "r²SCAN+rVV10": 5.1, "RPBE": 5.7}, "spread_in_decades": 1.5, "rate_over_that_with_D_for_every_moving_H": 2.3}}, "electrons_in_HSE06": {"gap of β-Ga₂O₃, eV": 4.19, "start": {"iao_charges": {"H250": 0.01, "Si162": 1.35, "Si155": 1.41}, "hirshfeld_spins": {"H250": 0.75}, "localised orbitals over the valence edge of β-Ga₂O₃": [{"eV": 0.1, "spin": "down", "filling": 1.0, "largest_shares": {"Si162": 0.23, "Si155": 0.22, "O187": 0.1, "O197": 0.08}}, {"eV": 0.66, "spin": "up", "filling": 1.0, "largest_shares": {"H250": 0.63}}, {"eV": 6.41, "spin": "down", "filling": 0.0, "largest_shares": {"H250": 0.48}}]}, "top": {"iao_charges": {"H250": -0.01, "Si162": 1.35, "Si155": 1.41}, "hirshfeld_spins": {"H250": 0.65}, "localised orbitals over the valence edge of β-Ga₂O₃": [{"eV": 0.02, "spin": "down", "filling": 1.0, "largest_shares": {"Si162": 0.19, "Si155": 0.17, "O187": 0.09, "O234": 0.07}}, {"eV": 1.17, "spin": "up", "filling": 1.0, "largest_shares": {"H250": 0.43, "Si155": 0.14, "Si162": 0.13}}, {"eV": 5.51, "spin": "down", "filling": 0.0, "largest_shares": {"H250": 0.53}}]}, "end": {"iao_charges": {"H250": -0.15, "Si162": 1.5, "Si155": 1.39}, "hirshfeld_spins": {"Si155": 0.56}, "localised orbitals over the valence edge of β-Ga₂O₃": [{"eV": 2.72, "spin": "up", "filling": 1.0, "largest_shares": {"Si155": 0.47, "H250": 0.15, "O197": 0.1, "O234": 0.09}}, {"eV": 5.79, "spin": "down", "filling": 0.0, "largest_shares": {"Si155": 0.42, "H250": 0.13, "O197": 0.08, "O234": 0.07}}]}}, "ends_in_HSE06": {"start": [{"atom": "H250", "bonds_angstrom": {}}, {"atom": "Si162", "bonds_angstrom": {"O192": 1.614, "O187": 1.628, "O209": 1.646, "Si155": 2.429}, "bond_angles_degrees": [101.1, 101.7, 102.5, 105.0, 105.3, 137.9]}, {"atom": "Si155", "bonds_angstrom": {"O201": 1.618, "O234": 1.626, "O197": 1.641, "Si162": 2.429}, "bond_angles_degrees": [99.8, 100.9, 105.1, 108.8, 112.9, 128.3]}], "end": [{"atom": "H250", "bonds_angstrom": {"Si162": 1.462}}, {"atom": "Si162", "bonds_angstrom": {"H250": 1.462, "O192": 1.609, "O187": 1.613, "O209": 1.642}, "bond_angles_degrees": [104.9, 107.0, 108.9, 108.9, 112.2, 115.0]}, {"atom": "Si155", "bonds_angstrom": {"O201": 1.615, "O234": 1.63, "O197": 1.64}, "bond_angles_degrees": [101.9, 110.4, 118.0]}]}, "near_atoms_in_HSE06_angstrom": {"start": {"H250": [0.15, -0.22, 0.74], "O201": [2.18, 0.49, -0.41], "O226": [-2.27, 0.18, 0.73], "Si155": [1.42, 0.84, -1.79], "Si162": [-0.83, 0.23, -2.48], "O231": [-1.47, -2.15, -0.22], "Si154": [-2.57, -0.99, -0.34], "O209": [-2.22, -0.32, -1.78], "Si183": [-2.29, 1.79, 0.61], "O248": [-1.64, 2.39, -0.77], "O249": [-1.34, 2.37, 1.77], "O234": [1.41, 2.47, -1.73], "O229": [2.5, 0.51, 2.22], "O216": [0.4, -0.99, 3.31], "Si179": [3.25, 0.75, 0.78], "O191": [2.2, -1.98, 1.78], "O221": [0.63, -3.05, -1.58], "Si151": [1.97, -0.87, 2.91], "Si170": [-0.91, -3.36, -1.11], "O192": [-0.53, -0.81, -3.68], "O187": [-1.32, 1.6, -3.21], "O197": [2.25, 0.37, -3.12], "Si164": [-1.65, 2.9, -2.31], "Si159": [1.14, 3.73, -2.69], "Si156": [3.1, -0.56, -4.14], "Si181": [-1.43, -1.24, -4.95], "O205": [-2.69, -2.12, -4.41], "O228": [1.94, 3.39, -4.06]}, "top, those over 0.1 Å from the start": {"H250": [0.0, 0.0, 0.0]}, "end, those over 0.1 Å from the start": {"H250": [-0.44, 0.09, -1.29], "O201": [2.34, 0.48, -0.47], "O226": [-2.35, 0.11, 0.62], "Si155": [1.79, 0.98, -1.9], "Si162": [-1.35, 0.1, -2.44], "O231": [-1.52, -2.11, -0.39], "Si154": [-2.76, -1.08, -0.4], "O209": [-2.8, -0.46, -1.91], "O249": [-1.39, 2.25, 1.82], "O234": [1.78, 2.6, -1.72], "O191": [2.15, -2.05, 1.85], "O192": [-0.73, -0.83, -3.6], "O187": [-1.56, 1.54, -3.13], "O197": [2.65, 0.57, -3.24], "Si159": [1.25, 3.76, -2.69], "Si156": [3.33, -0.52, -4.24], "O205": [-2.64, -2.23, -4.6]}}, "other_routes_in_r²SCAN": ["Its top lies 0.00 eV over the given one's.", "Its top lies 0.07 eV over the given one's."], "run_times": ["r²SCAN relaxation in our DFT code (249 atoms): 51 s on 16 vCPUs (AMD EPYC).", "r²SCAN single point with a search for lower states in our DFT code, 5 runs (248 to 249 atoms): 101 to 248 s each on 16 vCPUs (AMD EPYC, Intel Xeon 6975P-C).", "sketches of the reaction's routes from a model of springs: 4 s on 2 vCPUs (Intel Xeon).", "searches for saddles and their ends with a learned potential, and not DFT (249 atoms): 42 s on one shared H100.", "r²SCAN single point in our DFT code, 4 runs (249 atoms): 101 to 306 s each on 16 vCPUs (AMD EPYC, AMD EPYC 9755, Intel Xeon).", "r²SCAN relaxation of a reaction's end in our DFT code, 8 runs (248 to 249 atoms): 90 to 702 s each on 16 vCPUs (AMD EPYC, AMD EPYC 9755, Intel Xeon, Intel Xeon 6975P-C).", "r²SCAN elastic band in our DFT code, 3 runs (249 atoms): 997 to 1,498 s each on 32 vCPUs (AMD EPYC).", "HSE06 relaxation in our DFT code (249 atoms): 293 s on 16 vCPUs (AMD EPYC).", "HSE06 single point with a search for lower states in our DFT code (249 atoms): 37 s on one H200.", "HSE06 relaxation of a reaction's end in our DFT code (249 atoms): 1,041 s on 16 vCPUs (AMD EPYC).", "HSE06 relaxation of a reaction's end in our DFT code, 2 runs (248 to 249 atoms): 15 to 25 s each on one H100.", "HSE06 elastic band in our DFT code (249 atoms): 217 s on one H100.", "HSE06 single point with a search for lower states in our DFT code, 3 runs (249 atoms): 39 s each on one H100.", "HSE06 single point with a search for lower states in our DFT code (248 atoms): 913 s on 32 vCPUs (Intel Xeon).", "HISS single point with a search for lower states in our DFT code, 4 runs (249 atoms): 52 to 61 s each on one H100.", "HISS single point with a search for lower states in our DFT code (248 atoms): 656 s on 32 vCPUs (AMD EPYC).", "RPBE single point with a search for lower states in our DFT code, 5 runs (248 to 249 atoms): 135 to 159 s each on 16 vCPUs (AMD EPYC, Intel Xeon).", "r²SCAN+rVV10 single point with a search for lower states in our DFT code, 5 runs (248 to 249 atoms): 120 to 349 s each on 16 vCPUs (AMD EPYC, Intel Xeon).", "LC-ωPBE single point with a search for lower states in our DFT code, 5 runs (248 to 249 atoms): 71 to 78 s each on one H100.", "r²SCAN displacements of hydrogen in our DFT code, 3 runs (249 atoms): 409 to 489 s each on 16 vCPUs (AMD EPYC, Intel Xeon, Intel Xeon 6975P-C)."]}